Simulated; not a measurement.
{"formula": "Mg6Se5S", "space_group": "C2/m", "property": "orbital make-up of the electronic states", "method": {"name": "r²SCAN, with Löwdin's projections of the states", "program": "our DFT code", "known_error": "In our tests on 61 crystals, our DFT code and VASP agreed within 0.05 eV on a centre and 1 point on a share nine times in ten, but another choice of orbitals often changes a share by 10 to 60% of itself, and typically moves a centre by 0.1 eV, or by 0.3 for an early metal's d and 0.7 for a metal's p."}, "notes": ["Our DFT code projects the states on free atoms' orbitals, made orthogonal by Löwdin's method, and our own script averages over energy, so counts and shares are approximate.", "A shell's centre is the mean energy of the middle 80% of its filled states, over all its element's atoms, and its marks are the means around their 10% and 90% points. Its count includes its share of the bonds, so a formally empty shell has one too.", "Energies are from the valence-band top, and states are counted down to −17 eV. A shell may have gaps between its marks, so its centre is a mean and needn't be a level. Weight in a distant band can pull a mark far out, and the centre too.", "The shares of the highest filled and the lowest empty state are means over any states that are degenerate with them. Those within 0.3 eV can differ, since a flatter band nearby can outweigh that state.", "These states are calculated without spin–orbit coupling, which would split Se 4p.", "The remaining notes are on the crystal's structure and ground state.", "The gap in r²SCAN is typically 20 to 30% too narrow, by our tests."], "caution": "Some of these results are doubtful; see the notes after them.", "structure": {"cell": {"a": 6.65, "b": 11.519, "c": 6.648, "beta": 109.47}, "sites": [["Mg", "4i", 0.2573, 0, 0.7463], ["Mg", "8j", 0.2447, 0.3375, 0.7469], ["Se", "2a", 0, 0, 0], ["Se", "4g", 0, 0.3331, 0], ["Se", "4h", 0, 0.1669, 0.5], ["S", "2d", 0, 0.5, 0.5]], "relaxed_in": "r²SCAN", "starting_structure": "a calculated one from the Alexandria database"}, "values": {"filled_shells": {"Se 4p": {"electrons_per_atom": 5.4, "centre_eV": -2.07, "lower_mark_eV": -4.1, "upper_mark_eV": -0.6}, "S 3p": {"electrons_per_atom": 5.5, "centre_eV": -2.47, "lower_mark_eV": -4.2, "upper_mark_eV": -0.9}}, "shares_within_0.3_eV_of_the_valence_band_top_percent": {"Se 4p": 91, "S 3p": 7, "the rest": 2}, "shares_within_0.3_eV_of_the_conduction_band_bottom_percent": {"Se 4p": 2, "the rest": 97}, "shares_of_the_highest_filled_state_percent": {"Se 4p": 92, "S 3p": 7, "the rest": 2}, "shares_of_the_lowest_empty_state_percent": {"the rest": 100}}, "ground_state": {"method": "r²SCAN", "program": "our DFT code", "energy_above_hull_meV_per_atom": 16, "magnetic_order": "none"}, "notes_on_the_results": {"notes": ["The rest of the states lies in shells that aren't named, such as most elements' outer s, or in no orbital, as between the atoms. At the conduction-band bottom it is so large that the named shells are a poor description. Most metals' empty p shells aren't projected on, so their neighbours' counts and shares take in part of that weight."]}, "run_times": {"this_property": ["Our DFT code, r²SCAN single point with density of states (12 atoms, 100 k-points, 900-point k-mesh for the density of states): 20 s on 16 vCPUs (AMD EPYC)."]}}